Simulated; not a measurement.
{"formula": "CaCN2", "space_group": "Pnma", "property": "elastic stiffness", "method": {"name": "r²SCAN, from the stresses under strains of about 1% with the atoms relaxed, at 0 K", "program": "dft", "known_error": "In our tests of r²SCAN on semiconductors and insulators without moments, the bulk modulus was typically 6% from the measured one (167 crystals), and the shear modulus 4%, mostly too high (57)."}, "notes": ["The constants are the independent ones, in Voigt's notation, with x along a and y in the plane of a and b.", "The first three moduli are a polycrystal's, as Hill's means of Reuss's and Voigt's bounds, and they give the sound speeds and the Debye temperature. The hydrostatic bulk modulus is a single crystal's, in the limit of zero pressure. The minimum conductivity is Cahill's estimate of what vibrations alone would carry in the same solid fully disordered, at high temperature, and isn't the crystal's.", "An elastically stable crystal can still have unstable vibrations.", "The remaining notes are on the crystal's structure and ground state.", "The gap in r²SCAN is typically 20 to 30% too narrow, by our tests."], "values": {"bulk_modulus_GPa": 65.3, "shear_modulus_GPa": 27.0, "young_modulus_GPa": 71.3, "poisson_ratio": 0.32, "elastically_stable": true, "elastic_constants_GPa": {"C11": 116, "C12": 34.3, "C13": 57.1, "C22": 105, "C23": 42.7, "C33": 100, "C44": 20.1, "C55": 33.0, "C66": 23.6}, "density_g_per_cm3": 2.37, "hydrostatic_bulk_modulus_GPa": 65.0, "bulk_modulus_bounds_GPa": [65.0, 65.5], "shear_modulus_bounds_GPa": [26.3, 27.8], "universal_anisotropy_index": 0.31, "bulk_over_shear_modulus": 2.41, "young_moduli_along_x_y_z_GPa": [82.8, 85.3, 65.3], "linear_compressibilities_along_x_y_z_per_TPa": [4.41, 6.13, 4.85], "longitudinal_sound_speed_km_per_s": 6.54, "transverse_sound_speed_km_per_s": 3.38, "mean_sound_speed_km_per_s": 3.78, "debye_temperature_K": 467, "minimum_lattice_thermal_conductivity_W_per_m_K": 1.3}, "measured": ["Measured on CaCN2 (R-3m): density 2.29 g/cm³ (given as specific gravity).", "Measured on CaCN2 (trigonal, R-3m): density 2.29 g/cm³ (293 K)."], "structure": {"cell": {"a": 11.816, "b": 3.678, "c": 5.167}, "sites": [["Ca", "4c", 0.1303, 0.25, 0.0939], ["C", "4c", 0.3782, 0.25, 0.0964], ["N", "4c", 0.3236, 0.25, 0.8936], ["N", "4c", 0.4288, 0.25, 0.3036]], "relaxed_in": "r²SCAN", "starting_structure": "a calculated one from the Alexandria database"}, "ground_state": {"method": "r²SCAN", "program": "dft", "energy_above_hull_meV_per_atom": 9, "magnetic_order": "none"}, "notes_on_the_results": {"notes": ["The remaining notes are on the crystal's structure and ground state.", "The crystal lies 9 meV per atom above another structure of this formula, a measured one (COD 1539973) in space group R-3m."]}, "run_times": {"this_property": ["r²SCAN relaxation in a fixed cell for the elastic constants, 7 runs (16 atoms, 84 k-points): from 7 s to 12 s (both of those: 5 steps) on 16 vCPUs, summing to 68 s."]}}